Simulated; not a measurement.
{"formula": "CaZnSi2", "space_group": "Cmcm", "property": "plasma frequency and Fermi velocity", "method": {"name": "r²SCAN", "program": "The DFT code and BoltzTraP2 26.3.1", "known_error": "In our tests on 28 metals, its plasma frequencies missed the measured ones by 13% in the median and were mostly too high, most of all in the magnets Fe and FeSn, at 1.7 and 2.6 times the measured."}, "notes": ["BoltzTraP2 interpolated the bands from 1539 irreducible k-points. The sums over the Fermi surface are at 300 K, without spin–orbit coupling. The plasma frequency is Drude's, unscreened. All electrons are taken to have one mean free path λ, which isn't calculated. Correlations that make electrons heavier are left out."], "structure": {"cell": {"a": 4.375, "b": 17.323, "c": 4.014}, "sites": [["Ca", "4c", 0, 0.1005, 0.25], ["Zn", "4c", 0, 0.3283, 0.25], ["Si", "4c", 0, 0.4649, 0.25], ["Si", "4c", 0, 0.7532, 0.25]], "relaxed_in": "r²SCAN", "starting_structure": "a calculated one from the Alexandria database"}, "values": {"plasma_frequency_eV": 4.64, "rms_fermi_velocity_1e5_m_per_s": 8.33, "resistivity_times_mean_free_path_1e-16_ohm_m2": 21.1, "lowest_plasma_frequency_eV": 1.92, "highest_plasma_frequency_eV": 5.64, "resistivity_times_mean_free_path_along_best_axis_1e-16_ohm_m2": 15.2, "resistivity_times_mean_free_path_along_worst_axis_1e-16_ohm_m2": 78.4}, "ground_state": {"method": "r²SCAN", "program": "dft", "energy_above_hull_meV_per_atom": 89, "magnetic_order": "none"}, "notes_on_the_results": {"notes": ["The plasma frequency is 5.64 eV along a, 5.38 along c and 1.92 along b, with a root mean square of 4.64. On their own k-mesh, these sums have 0.23 states per eV and atom at the Fermi level.", "The resistivity times λ is 15.2 × 10⁻¹⁶ Ω m² along c, 15.6 along a and 78.4 along b, with a harmonic mean of 21.1."]}, "run_times": {"this_property": ["r²SCAN single point with band energies (8 atoms, 270 k-points, bands at 102 k-points): 18 s on 4 vCPUs (Intel Xeon).", "r²SCAN single point with band energies, 6 runs (8 atoms, 270 k-points): from 5 s (bands at 320 k-points) to 19 s (bands at 1,539 k-points) on 16 vCPUs (Intel Xeon), summing to 61 s.", "BoltzTraP2, band interpolation and Boltzmann transport, 4 runs (8 atoms): from 8 s (6 bands, 102 irreducible k-points) to 20 s (6 bands, 1,539 irreducible k-points) on 4 vCPUs (AMD EPYC), summing to 48 s.", "Together these used 21 vCPU-minutes."]}}